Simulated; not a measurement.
{"formula": "BiSeI", "space_group": "Pnma", "property": "lattice thermal conductivity", "of": {"temperature_K": 300}, "method": {"name": "the phonons' Boltzmann equation with three-phonon, four-phonon and isotope scattering, and wave-like tunnelling between branches, on forces from r²SCAN+rVV10", "program": "The DFT code, phono3py 4.13 and FourPhonon 1.3, with our own scripts for the force constants", "known_error": "In our test of r²SCAN+rVV10 near 300 K on 14 crystals of layers or chains, and none of molecules, it was typically a factor of 1.4 from the measured value, and mostly too high."}, "notes": ["The conductivity is a mean over directions, for the perfect lattice as it is at 0 K, whether or not that survives to this temperature.", "The force constants were fitted to the forces in 118 randomly displaced supercells, with Born charges found by perturbation theory with r²SCAN.", "Across weak bonds the value is the least sure: in three layered crystals, other random supercells moved it by 11 to 24%, and the ratio of the best direction to the worst by up to 37%.", "The strongest bonds set the cubic forces' share, which says little of a loosely held atom.", "The carriers' medians are weighted by the heat that each mode carries, and that of the free path needn't be the product of the other two. These medians follow whichever modes still carry the heat, so more scattering can raise them.", "The carriers' speed along a direction is only its part that way, and the figures that name no direction are of the mean.", "Branches are counted from the lowest at each wavevector.", "The phonons' mesh has 735 wavevectors, and a listed mode's share of the heat is that of all its equivalent wavevectors together. The modes nearest Γ also stand for the longer waves that the mesh misses, so their shares, and those of the lowest frequencies, depend on the mesh.", "Tunnelling between branches is in the conductivity, and is left out of the shares of the heat and of the medians.", "Wavevectors q are in the reciprocal axes of the conventional cell.", "The vibrations are calculated without spin–orbit coupling, which can shift them with such heavy atoms.", "The remaining notes are on the crystal's structure and ground state.", "Without spin–orbit coupling, the gap in r²SCAN+rVV10 of a compound of Pb, Bi or Po can be far wider than the real one, as it is in PbTe and Bi₂Te₃.", "With spin–orbit coupling a gap in r²SCAN+rVV10 is usually too narrow, so it needn't be nearer the real one than the gap without."], "caution": "Some of these results are doubtful; see the notes after them.", "values": {"conductivity_W_per_m_K": 1.0, "conductivity_by_axis_W_per_m_K": {"a": 0.38, "b": 2.1, "c": 0.48}, "isotopically_pure_conductivity_W_per_m_K": 1.0, "conductivity_in_100_nm_grains_W_per_m_K": 0.82, "conductivity_by_axis_within_one_100_nm_grain_W_per_m_K": {"a": 0.3, "b": 1.8, "c": 0.37}, "frequency_below_which_heat_is_carried_in_100_nm_grains_cm-1": {"50%": 32, "90%": 87}, "percent_of_heat_by_the_lowest_three_branches_in_100_nm_grains": 48, "lattice_thermal_diffusivity_mm2_per_s": 0.81, "isochoric_heat_capacity_MJ_per_m3_K": 1.23, "heat_carriers": {"median_free_path_nm": 11, "median_speed_km_per_s": 1.1, "median_lifetime_ps": 9.5, "percent_of_heat_capacity_that_carries_half_the_heat": 3.3}, "heat_carriers_along_the_best_direction": {"median_speed_km_per_s": 1.1, "median_lifetime_ps": 8.8, "percent_of_heat_capacity_that_carries_half_the_heat": 3.3}, "heat_carriers_along_the_worst_direction": {"median_speed_km_per_s": 0.69, "median_lifetime_ps": 15, "percent_of_heat_capacity_that_carries_half_the_heat": 0.48}, "frequency_below_which_heat_is_carried_cm-1": {"50%": 30, "90%": 81}, "percent_of_heat_by_frequency_cm-1": {"0 to 20": 34, "20 to 40": 34, "40 to 60": 11, "60 to 80": 10, "80 to 100": 4, "100 to 120": 1, "120 to 140": 1, "over 140": 5}, "percent_of_heat_by_branch": {"1": 17, "2": 19, "3": 19, "4": 7, "5": 5, "6": 3, "7 to 36": 29}, "modes_that_carry_the_most_heat": [{"branch": 3, "at": "q = (0, 1/15, 0)", "equivalent_wavevectors": 2, "frequency_cm-1": 14, "speed_km_per_s": 2.7, "lifetime_ps": 67, "percent_of_heat": 3.0}, {"branch": 3, "at": "q = (0, 1/15, 1/7)", "equivalent_wavevectors": 4, "frequency_cm-1": 18, "speed_km_per_s": 2.5, "lifetime_ps": 30, "percent_of_heat": 1.8}, {"branch": 3, "at": "q = (0, 0, 1/7)", "equivalent_wavevectors": 2, "frequency_cm-1": 9, "speed_km_per_s": 1.9, "lifetime_ps": 100, "percent_of_heat": 1.8}, {"branch": 2, "at": "q = (0, 1/15, 1/7)", "equivalent_wavevectors": 4, "frequency_cm-1": 9, "speed_km_per_s": 1.3, "lifetime_ps": 100, "percent_of_heat": 1.7}, {"branch": 2, "at": "q = (1/7, 1/15, 1/7)", "equivalent_wavevectors": 8, "frequency_cm-1": 12, "speed_km_per_s": 1.4, "lifetime_ps": 40, "percent_of_heat": 1.4}, {"branch": 3, "at": "q = (1/7, 1/15, 1/7)", "equivalent_wavevectors": 8, "frequency_cm-1": 19, "speed_km_per_s": 2.1, "lifetime_ps": 18, "percent_of_heat": 1.4}, {"branch": 3, "at": "q = (1/7, 1/15, 0)", "equivalent_wavevectors": 4, "frequency_cm-1": 16, "speed_km_per_s": 2.2, "lifetime_ps": 21, "percent_of_heat": 1.1}, {"branch": 1, "at": "q = (1/7, 1/15, 1/7)", "equivalent_wavevectors": 8, "frequency_cm-1": 10, "speed_km_per_s": 1.2, "lifetime_ps": 40, "percent_of_heat": 1.1}], "heat_capacity_weighted_anharmonic_linewidth_percent_of_frequency": 2.4, "cubic_forces_at_classical_thermal_displacements_percent_of_harmonic": 18, "four_phonon_percent_of_heat_carrying_phonons_scattering": 14, "tunnelling_percent_of_conductivity": 6}, "structure": {"cell": {"a": 8.795, "b": 4.226, "c": 10.663}, "sites": [["Bi", "4c", 0.1256, 0.25, 0.1285], ["Se", "4c", 0.3313, 0.25, 0.4511], ["I", "4c", 0.0152, 0.25, 0.6735]], "relaxed_in": "r²SCAN+rVV10", "starting_structure": "a measured one from the Crystallography Open Database"}, "ground_state": {"method": "r²SCAN+rVV10", "program": "dft", "energy_above_hull_meV_per_atom": 0, "magnetic_order": "none"}, "notes_on_the_results": {"notes": ["The conductivity would be 18% higher without four-phonon scattering, and 4% lower in the relaxation-time approximation.", "Our own correction for the longest sound waves, which phono3py's mesh samples poorly, gives 8% of the conductivity.", "The grains' walls are taken to scatter every phonon. The conductivity in grains includes 0.06 W/(m K) of tunnelling, which was calculated again with the walls' scattering added to the modes' widths. The values by axis within one grain include tunnelling.", "Tunnelling isn't calculated again for the mean values without four-phonon scattering and with one isotope of each element, but is held at 0.06 W/(m K).", "By the fitted force constants, the lowest optical mode at Γ is 23 cm⁻¹, moving the atoms mostly along b, with 70% of its kinetic energy on Bi, 16% on Se and 14% on I; and the lowest mode of the waves that double the cell, at q = (1/2, 0, 0), is 16 cm⁻¹, moving the atoms mostly along b, with 62% of its kinetic energy on Bi, 21% on I and 17% on Se. Under 40 cm⁻¹ the fit can be off by tens of cm⁻¹, and can hide a weak instability. A mode can be low because its atoms are heavy, so these shares needn't show which atom is held most loosely.", "A separate calculation of its harmonic spectrum, by frozen waves, found no imaginary mode at its own wavevectors."]}, "run_times": {"this_property": ["Drawing of randomly displaced supercells: 1 s on 4 vCPUs (AMD EPYC).", "r²SCAN+rVV10 single point, 122 runs: from 11 s (48 atoms, 4 k-points) to 88 s (60 atoms, 18 k-points) on 16 vCPUs (AMD EPYC), summing to 48 min.", "r²SCAN DFPT permittivity and Born charges with their ground state (12 atoms, 40 k-points, further k-points of its own for the field's response): 65 s on 16 vCPUs (AMD EPYC).", "phono3py and FourPhonon, phonon Boltzmann transport with three-phonon scattering and randomly sampled four-phonon processes, after a fit of force constants to given forces (12 atoms, 735 three-phonon q-points): 3.4 min on 16 vCPUs (AMD EPYC).", "Together these used 14 vCPU-hours."]}}